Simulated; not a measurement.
{"formula": "Cu2In2Se3S", "space_group": "C2", "property": "point defect", "of": {"defect": "interstitial H"}, "method": {"name": "r²SCAN supercell at one k-point, searched from several starting structures in PBEsol, corrected for its size, and set against HSE06's band edges", "program": "VASP 6.6.1, with our DFT code for the band edges and the permittivity, and pydefect 0.10.1 for the correction", "known_error": "Hydrogen's levels were 0.07 eV from measured ones on average in eight semiconductors; formation energies were 0.5 eV off for Schottky and Frenkel pairs, nearly all in halides, and a like calculation of neutral oxygen vacancies was 0.8 eV off."}, "notes": ["H₂ is taken as no richer than at 1000 K and 1 bar, and all else is at 0 K. Steam and hydrogen's other gaseous compounds are counted only as solids at 0 K, so in a crystal that hydrogen reduces easily the true formation energy is higher.", "The remaining notes are on the crystal's structure and ground state.", "r²SCAN puts Cu's and Ag's filled d levels too high, so such a compound's gap is typically 0.6 to 1.1 eV too narrow, and can close."], "caution": "Some of these results are doubtful; see the notes after them.", "structure": {"cell": {"a": 12.878, "b": 5.727, "c": 5.736, "beta": 116.42}, "sites": [["Cu", "4c", 0.118, 0, 0.8516], ["In", "4c", 0.1237, 0.4808, 0.3776], ["Se", "2a", 0, 0.7674, 0], ["Se", "4c", 0.2502, 0.2362, 0.2175], ["S", "2b", 0, 0.215, 0.5]], "relaxed_in": "r²SCAN", "starting_structure": "a calculated one, made by putting other elements into a structure from the Materials Project or the Crystallography Open Database and relaxing it with the learned potential PET-OMat"}, "values": {"host_band_gap_eV": 0.88, "stable_charges": [1, 0], "transition_levels": [{"charges": "+1/0", "above_valence_band_eV": 0.87, "below_conduction_band_eV": 0.01, "kind": "shallow donor"}], "formation_energy_with_fermi_level_at_valence_band_top_eV": {"+1": 0.95, "0": 1.83, "-1": 2.89}, "formation_energy_with_fermi_level_in_mid_gap_eV": 1.39, "growth_for_these_energies": {"favours_the_defect": "most", "chemical_potentials_from_elements_at_0_K_eV": {"H": -0.71}, "in_equilibrium_with": ["H₂ gas at 1000 K and 1 bar"]}}, "ground_state": {"method": "r²SCAN", "program": "our DFT code", "energy_above_hull_meV_per_atom": 2, "magnetic_order": "none"}, "notes_on_the_results": {"notes": ["Charges from +1 to −1 were calculated, in a supercell of 48 atoms whose images lie 10.7 Å apart. There, at one mean-value k-point, away from Γ, VASP relaxed twelve defect structures with PBEsol, and then, with r²SCAN, the best at each charge that the defect held. A relaxation stops, often at its first step in the second functional, once it is predicted to gain under 4 meV more in the first or 8 meV in the second, and that gain is counted. One that runs out of steps may have up to 50 meV left. The size correction (after Kumagai and Oba) uses a static permittivity of 12.3 to 13.2 by axis, from our DFT code's perturbation theory with r²SCAN. That functional gives this crystal a direct gap of only 0.15 eV, so the permittivity is a rough one, from a coarse k-mesh that avoids the points of high symmetry.", "Aligned by the mean electrostatic potential, HSE06's valence-band top lies 0.60 eV below r²SCAN's, and its conduction-band bottom 0.13 eV above r²SCAN's, whose gap is 0.15 eV with the supercell's settings. Unless it is said below, a deep level stays put while those edges move, so its depth changes by that edge's shift.", "The level (+1/0) is shallow: no deeper state of its electron was found by a search that began in PBEsol, and a hydrogen-like model with a calculated band mass of 0.084 free-electron masses binds it by under 0.01 eV. No negative state was found to be stable in the gap (though the crossing (+1/−1) lies only 0.09 eV inside the conduction band).", "At a charge of +1, it has 1 S at 1.40 Å, and one Cu atom has moved 0.8 Å away from it.", "At a charge of −1 it or the atoms near it can rearrange, but the best such structure that was found misses being stable by 0.19 eV where it comes nearest: it has 2 In at 1.96 Å.", "Only its likeliest places were calculated, so a lower one may have been missed. With so narrow a gap in r²SCAN the bands are far from parabolic, so the band mass is rough, and so is a shallow level's depth. Only the nearest neighbours are listed, so longer bonds may be left out."]}, "run_times": {"this_property": ["Our DFT code, r²SCAN single point (8 atoms, 48 k-points): 13 s on 4 vCPUs (AMD EPYC).", "Our DFT code, HSE06 single point, 2 runs (8 atoms, 75 k-points): 71 s to 1.7 min each on 16 vCPUs (AMD EPYC).", "Our DFT code, HSE06 single point with band energies (8 atoms, 75 k-points, bands at 5 k-points): 98 s on 16 vCPUs (AMD EPYC).", "Our DFT code, r²SCAN single point with band energies (8 atoms, 5×5×5 k-mesh, bands at 4 k-points): 17 s on 4 vCPUs (AMD EPYC).", "Our DFT code, r²SCAN DFPT permittivity and Born charges with their ground state (8 atoms, 50 k-points): 2.9 min on 16 vCPUs (AMD EPYC).", "Our DFT code, r²SCAN DFPT Γ-point phonons with their ground state (8 atoms, 50 k-points): 15 min on 16 vCPUs (AMD EPYC).", "pydefect, finite-size charge corrections, 12 runs: 2 to 3 s each on 4 vCPUs, summing to 26 s.", "Its runs, timed or not, include those on the perfect crystal, and any on an element, but not those behind its hull of competing phases."]}}